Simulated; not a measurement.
{"material": "TiSb on SiGe(001)", "family": "metallic compounds on silicon and germanium", "design": {"semiconductor": "SiGe", "face": "(001)", "contact": "TiSb"}, "name": "TiSb on SiGe(001)", "semiconductor": "SiGe", "semiconductor_face": "(001)", "contact": "TiSb", "contact_structure": "relaxed from COD 1531830", "contact_space_group": "P6_3/mmc", "spin": "none, so any magnetic order is left out", "terminating_element": null, "segregated_element": null, "method": "Periodic cells of alternating semiconductor and contact, each with two interfaces and its own orientation of the contact, which takes the strain. The learned potential PET-MAD chose each cell's endings and arrangement. Our DFT code then relaxed all but the semiconductor's middle in r²SCAN (PAW, 480 eV). A barrier joins r²SCAN's Fermi level to the bulk's HSE06 band edges through the electrostatic potential in that middle, with spin–orbit coupling in the valence edge. It and the interface energy are means of the cell's two interfaces. The interface energy is against the bulk semiconductor and the strained contact, whose strain energy is the learned potential's, at the chemical potentials given, and against the pure element for any added atoms. A relaxation has settled once its forces are under 0.12 eV/Å and the next step promises under 0.03 eV, or once they are under 0.35 eV/Å and two steps have gained under 0.03 eV.", "check_against_measurements": {"summary": "This method failed its comparison with measurements on such contacts. Against published barriers of 12 compound contacts on Si and Ge, half of them sputtered nitrides and most with one reading, it was 0.30 eV off (root mean square). The difference between two contacts was 0.36 eV off, which is worse than the 0.26 eV of predicting none, and had the right sign in only 7 of 18 pairs that differ by 0.2 eV or more. Three of the nitrides, including the worst miss, had an amorphous layer at the interface, which the calculation lacks, but it fails without them too. SiGe and interface energies are unchecked. So these values are this method's, and aren't known to be a real contact's.", "properties": {}}, "notes": ["every interface is clean and at 0 K; the search lets the outer 3 to 4 Å of each crystal mix, which for a reactive metal can take up most or all of the contact, as that may be only 11 Å thick", "the search is short and can miss the lowest arrangement, and the barriers have no image lowering or band bending", "the k-mesh is shifted to leave out the zone's centre, so states at a band's very edge aren't sampled; a negative barrier means that the Fermi level lies in the band, and its size is rough", "VASP supplied the band edges' small steps from the k-mesh to the true extrema, and the spin–orbit shift", "SiGe is an ordered crystal, which stands for the alloy with equal parts"], "caution": "Some of these results are doubtful; see the notes after them.", "electron_barrier_eV": 0.41, "hole_barrier_eV": 0.62, "hse06_band_gap_eV": 1.03, "interface_energy_J_per_m2": 0.65, "values_are": "means over the cells", "cells_without_a_result": 0, "barrier_standard_error_eV": 0.14, "barrier_standard_error_is": "from the 0.14 eV by which such a contact's cells usually scatter", "chemical_potentials_against_the_elements_eV": {"Si": 0.01, "Ge": 0.01, "Ti": -0.58, "Sb": -0.58}, "cells": [{"contact_face": "(10-10)", "contact_strains_percent": [-3.4, -4.8], "area_angstrom2": 92.2, "formula": "Ge61Sb24Si54Ti35", "electron_barrier_eV": 0.41, "hole_barrier_eV": 0.62, "interface_energy_J_per_m2": 0.65, "k_mesh": [4, 2, 1], "largest_force_eV_per_angstrom": 0.093, "relaxation_settled": true, "thickest_mixed_layer_angstrom": 1.7, "contact_atoms": 59, "contact_atoms_over_3.6_angstrom_from_the_semiconductors": 34, "structure_from_the_learned_potential": {"lattice_angstrom": [[7.841, 0.0, 0.0], [0.0, 11.762, 0.0], [-0.045, -4.768, 39.243]], "species": ["Sb", "Sb", "Sb", "Sb", "Sb", "Sb", "Sb", "Sb", "Ti", "Ti", "Ti", "Ti", "Ti", "Ti", "Ti", "Ti", "Ge", "Ge", "Ge", "Ge", "Ge", "Ge", "Ti", "Ti", "Si", "Si", "Si", "Si", "Si", "Si", "Ge", "Ge", "Ge", "Ge", "Ge", "Ge", "Si", "Si", "Si", "Si", "Si", "Si", "Ge", "Ge", "Ge", "Ge", "Ge", "Ge", "Si", "Si", "Si", "Si", "Si", "Si", "Ge", "Ge", "Ge", "Ge", "Ge", "Ge", "Si", "Si", "Si", "Si", "Si", "Si", "Ge", "Ge", "Ge", "Ge", "Ge", "Ge", "Si", "Si", "Si", "Si", "Si", "Si", "Ge", "Ge", "Ge", "Ge", "Ge", "Ge", "Si", "Si", "Si", "Si", "Si", "Si", "Ge", "Ge", "Ge", "Ge", "Ge", "Ge", "Si", "Si", "Si", "Si", "Si", "Si", "Ge", "Ge", "Ge", "Ge", "Ge", "Ge", "Si", "Si", "Si", "Si", "Si", "Si", "Ge", "Ge", "Ge", "Ge", "Ge", "Ge", "Si", "Si", "Si", "Si", "Ti", "Ge", "Si", "Ge", "Ge", "Si", "Ge", "Ge", "Ge", "Ge", "Ti", "Ti", "Ti", "Ti", "Ti", "Ti", "Ti", "Ti", "Sb", "Sb", "Sb", "Sb", "Sb", "Sb", "Sb", "Sb", "Ti", "Ti", "Ti", "Ti", "Ti", "Ti", "Ti", "Ti", "Sb", "Sb", "Sb", "Sb", "Sb", "Sb", "Sb", "Sb", "Ti", "Ti", "Ti", "Ti", "Ti", "Ti", "Ti", "Ti"], "cartesian_positions_angstrom": [[7.861, 6.91, -17.063], [3.943, 1.104, -16.958], [3.942, 6.904, -17.072], [0.024, 1.105, -16.958], [5.902, 3.588, -16.062], [1.98, 3.593, -16.065], [5.899, 9.617, -15.9], [1.978, 9.618, -15.898], [0.02, 8.193, -14.472], [3.943, 8.192, -14.476], [3.943, 11.227, -14.674], [7.858, 11.227, -14.674], [7.864, 5.301, -14.816], [0.036, 2.525, -14.263], [3.932, 2.527, -14.262], [3.946, 5.302, -14.818], [5.9, 0.769, -13.59], [1.982, 6.72, -13.8], [1.98, 0.75, -13.568], [5.902, 6.719, -13.798], [1.98, 4.113, -13.063], [5.899, 4.109, -13.062], [5.902, 9.636, -12.86], [1.983, 9.624, -12.856], [7.858, 7.964, -11.905], [3.944, 11.648, -12.013], [3.94, 7.963, -11.906], [0.018, 11.648, -12.013], [3.938, 3.92, -11.646], [7.861, 3.92, -11.647], [3.929, 1.821, -10.463], [7.851, 6.008, -10.43], [3.931, 6.008, -10.43], [0.006, 1.821, -10.464], [3.908, 9.811, -10.394], [7.833, 9.812, -10.393], [1.968, 5.912, -9.041], [5.887, 1.914, -9.061], [5.889, 5.911, -9.039], [1.966, 1.914, -9.062], [1.949, 9.818, -8.987], [5.87, 9.82, -8.992], [5.885, 3.91, -7.679], [1.966, 3.911, -7.679], [1.959, 11.77, -7.606], [5.88, 7.845, -7.622], [5.879, 0.007, -7.608], [1.96, 7.843, -7.619], [3.919, 0.002, -6.227], [3.925, 3.916, -6.266], [3.92, 7.846, -6.234], [-0.003, 0.002, -6.228], [0.002, 3.916, -6.267], [-0.003, 7.846, -6.235], [3.921, 1.96, -4.852], [3.921, 5.881, -4.852], [3.921, 9.802, -4.852], [0.0, 1.96, -4.852], [0.0, 5.881, -4.852], [0.0, 9.802, -4.852], [5.881, 9.802, -3.465], [5.881, 1.96, -3.465], [5.881, 5.881, -3.465], [1.96, 9.802, -3.465], [1.96, 1.96, -3.465], [1.96, 5.881, -3.465], [5.881, 0.0, -2.079], [5.881, 3.921, -2.079], [5.881, 7.841, -2.079], [1.96, 0.0, -2.079], [1.96, 3.921, -2.079], [1.96, 7.841, -2.079], [0.0, 7.841, -0.693], [0.0, 0.0, -0.693], [0.0, 3.921, -0.693], [3.921, 7.841, -0.693], [3.921, 0.0, -0.693], [3.921, 3.921, -0.693], [0.0, 9.802, 0.693], [0.0, 1.96, 0.693], [0.0, 5.881, 0.693], [3.921, 9.802, 0.693], [3.921, 1.96, 0.693], [3.921, 5.881, 0.693], [1.96, 5.881, 2.079], [1.96, 9.802, 2.079], [1.96, 1.96, 2.079], [5.881, 5.881, 2.079], [5.881, 9.802, 2.079], [5.881, 1.96, 2.079], [1.96, 7.841, 3.465], [1.96, 0.0, 3.465], [1.96, 3.921, 3.465], [5.881, 7.841, 3.465], [5.881, 0.0, 3.465], [5.881, 3.921, 3.465], [3.921, 3.921, 4.852], [3.921, 7.841, 4.852], [3.921, 0.0, 4.852], [7.841, 3.921, 4.852], [7.841, 7.841, 4.852], [7.841, 0.0, 4.852], [3.922, 5.901, 6.297], [3.915, 9.763, 6.282], [3.935, 1.974, 6.226], [7.849, 5.851, 6.228], [7.84, 9.81, 6.222], [7.816, 1.976, 6.215], [1.946, 2.1, 7.563], [5.881, 1.964, 7.629], [5.912, 9.717, 7.632], [5.921, 5.838, 7.666], [1.926, 5.916, 7.686], [1.92, 9.775, 7.689], [1.914, 0.133, 8.845], [6.502, 7.778, 8.944], [5.888, 11.709, 8.912], [1.186, 7.81, 9.012], [5.889, 3.888, 9.085], [1.941, 3.959, 9.096], [3.91, 0.07, 10.218], [3.914, 3.837, 10.484], [7.806, 0.046, 10.318], [7.829, 3.863, 10.537], [1.935, 10.062, 10.7], [6.226, 7.837, 11.363], [1.565, 7.626, 11.424], [3.89, 1.821, 11.849], [7.829, 1.833, 11.877], [3.854, 7.722, 11.936], [7.826, 10.684, 12.501], [7.812, 5.365, 12.36], [3.877, 10.796, 12.404], [3.902, 5.116, 12.468], [5.876, 0.571, 13.472], [5.887, 3.38, 13.145], [1.906, 3.38, 13.149], [1.926, 0.591, 13.522], [2.027, 9.273, 13.327], [5.811, 6.398, 13.621], [1.991, 6.391, 13.623], [5.752, 9.315, 13.349], [7.809, 8.014, 14.799], [3.9, 2.212, 14.871], [7.812, 2.222, 14.888], [3.9, 8.019, 14.969], [1.936, 10.699, 15.861], [5.853, 10.714, 15.868], [5.853, 4.717, 15.841], [1.934, 4.711, 15.849], [7.816, 6.37, 16.97], [7.826, 0.537, 17.014], [3.895, 6.339, 17.028], [3.886, 0.539, 17.019], [7.817, 9.344, 17.362], [7.813, 3.488, 17.463], [3.897, 9.362, 17.433], [3.901, 3.479, 17.459], [1.924, 7.68, 18.485], [1.933, 1.848, 18.535], [5.865, 7.679, 18.485], [5.857, 1.841, 18.533], [7.818, 10.979, 19.572], [7.817, 5.145, 19.637], [3.898, 11.002, 19.597], [3.897, 5.131, 19.653], [5.862, 6.462, 21.151], [5.869, 0.528, 21.089], [1.936, 6.461, 21.15], [1.926, 0.53, 21.087], [5.858, 9.328, 20.64], [5.864, 3.492, 20.748], [1.941, 9.328, 20.64], [1.932, 3.494, 20.752]]}, "structure_relaxed_in_r2scan": {"lattice_angstrom": [[7.841, 0.0, 0.0], [0.0, 11.762, 0.0], [-0.019, -4.864, 39.323]], "species": ["Sb", "Sb", "Sb", "Sb", "Sb", "Sb", "Sb", "Sb", "Ti", "Ti", "Ti", "Ti", "Ti", "Ti", "Ti", "Ti", "Ge", "Ge", "Ge", "Ge", "Ge", "Ge", "Ti", "Ti", "Si", "Si", "Si", "Si", "Si", "Si", "Ge", "Ge", "Ge", "Ge", "Ge", "Ge", "Si", "Si", "Si", "Si", "Si", "Si", "Ge", "Ge", "Ge", "Ge", "Ge", "Ge", "Si", "Si", "Si", "Si", "Si", "Si", "Ge", "Ge", "Ge", "Ge", "Ge", "Ge", "Si", "Si", "Si", "Si", "Si", "Si", "Ge", "Ge", "Ge", "Ge", "Ge", "Ge", "Si", "Si", "Si", "Si", "Si", "Si", "Ge", "Ge", "Ge", "Ge", "Ge", "Ge", "Si", "Si", "Si", "Si", "Si", "Si", "Ge", "Ge", "Ge", "Ge", "Ge", "Ge", "Si", "Si", "Si", "Si", "Si", "Si", "Ge", "Ge", "Ge", "Ge", "Ge", "Ge", "Si", "Si", "Si", "Si", "Si", "Si", "Ge", "Ge", "Ge", "Ge", "Ge", "Ge", "Si", "Si", "Si", "Si", "Ti", "Ge", "Si", "Ge", "Ge", "Si", "Ge", "Ge", "Ge", "Ge", "Ti", "Ti", "Ti", "Ti", "Ti", "Ti", "Ti", "Ti", "Sb", "Sb", "Sb", "Sb", "Sb", "Sb", "Sb", "Sb", "Ti", "Ti", "Ti", "Ti", "Ti", "Ti", "Ti", "Ti", "Sb", "Sb", "Sb", "Sb", "Sb", "Sb", "Sb", "Sb", "Ti", "Ti", "Ti", "Ti", "Ti", "Ti", "Ti", "Ti"], "cartesian_positions_angstrom": [[7.853, 6.785, -17.036], [3.929, 1.091, -16.963], [3.928, 6.778, -17.052], [0.011, 1.092, -16.968], [5.894, 3.758, -16.089], [1.97, 3.805, -16.089], [5.892, 9.764, -15.898], [1.969, 9.77, -15.898], [0.012, 8.249, -14.593], [3.928, 8.245, -14.603], [3.938, 11.277, -14.599], [7.844, 11.279, -14.598], [7.809, 5.34, -14.617], [0.042, 2.526, -14.371], [3.901, 2.528, -14.371], [3.974, 5.342, -14.621], [5.89, 0.861, -13.614], [1.971, 6.848, -13.713], [1.971, 0.808, -13.546], [5.89, 6.906, -13.636], [1.967, 4.038, -13.069], [5.885, 3.996, -13.056], [5.889, 9.753, -12.917], [1.972, 9.714, -12.919], [7.847, 7.946, -11.997], [3.932, 11.67, -12.004], [3.93, 7.942, -12.001], [0.002, 11.67, -12.004], [3.922, 3.919, -11.62], [7.848, 3.92, -11.622], [3.925, 1.804, -10.438], [7.846, 6.038, -10.453], [3.924, 6.038, -10.452], [0.005, 1.805, -10.44], [3.917, 9.802, -10.409], [7.835, 9.805, -10.407], [1.964, 5.937, -9.051], [5.886, 1.909, -9.038], [5.885, 5.938, -9.053], [1.964, 1.905, -9.038], [1.957, 9.806, -8.983], [5.876, 9.804, -8.981], [5.883, 3.928, -7.695], [1.962, 3.925, -7.696], [1.961, 11.762, -7.602], [5.881, 7.842, -7.608], [5.881, 0.002, -7.602], [1.96, 7.843, -7.611], [3.921, -0.005, -6.224], [3.922, 3.921, -6.276], [3.92, 7.847, -6.227], [0.002, -0.006, -6.224], [0.003, 3.921, -6.276], [0.002, 7.847, -6.227], [3.921, 1.96, -4.852], [3.921, 5.881, -4.852], [3.921, 9.802, -4.852], [0.0, 1.96, -4.852], [0.0, 5.881, -4.852], [0.0, 9.802, -4.852], [5.881, 9.802, -3.465], [5.881, 1.96, -3.465], [5.881, 5.881, -3.465], [1.96, 9.802, -3.465], [1.96, 1.96, -3.465], [1.96, 5.881, -3.465], [5.881, 0.0, -2.079], [5.881, 3.921, -2.079], [5.881, 7.841, -2.079], [1.96, 0.0, -2.079], [1.96, 3.921, -2.079], [1.96, 7.841, -2.079], [0.0, 7.841, -0.693], [0.0, 0.0, -0.693], [0.0, 3.921, -0.693], [3.921, 7.841, -0.693], [3.921, 0.0, -0.693], [3.921, 3.921, -0.693], [0.0, 9.802, 0.693], [0.0, 1.96, 0.693], [0.0, 5.881, 0.693], [3.921, 9.802, 0.693], [3.921, 1.96, 0.693], [3.921, 5.881, 0.693], [1.96, 5.881, 2.079], [1.96, 9.802, 2.079], [1.96, 1.96, 2.079], [5.881, 5.881, 2.079], [5.881, 9.802, 2.079], [5.881, 1.96, 2.079], [1.96, 7.841, 3.465], [1.96, 0.0, 3.465], [1.96, 3.921, 3.465], [5.881, 7.841, 3.465], [5.881, 0.0, 3.465], [5.881, 3.921, 3.465], [3.921, 3.921, 4.852], [3.921, 7.841, 4.852], [3.921, 0.0, 4.852], [7.841, 3.921, 4.852], [7.841, 7.841, 4.852], [7.841, 0.0, 4.852], [3.926, 5.924, 6.28], [3.913, 9.761, 6.285], [3.937, 1.963, 6.237], [7.837, 5.872, 6.214], [7.831, 9.804, 6.217], [7.82, 1.965, 6.231], [1.951, 2.063, 7.59], [5.884, 1.974, 7.648], [5.913, 9.76, 7.637], [5.921, 5.893, 7.648], [1.921, 5.913, 7.643], [1.911, 9.79, 7.664], [1.902, 0.085, 8.911], [6.515, 7.834, 8.976], [5.888, 11.728, 8.975], [1.222, 7.811, 9.02], [5.903, 3.945, 9.037], [1.938, 3.98, 9.058], [3.929, 0.062, 10.341], [3.929, 3.868, 10.392], [7.785, 0.057, 10.431], [7.833, 3.92, 10.462], [1.987, 10.067, 10.799], [6.189, 7.879, 11.408], [1.62, 7.601, 11.426], [3.91, 1.936, 11.846], [7.843, 1.966, 11.838], [3.862, 7.818, 11.972], [7.819, 10.58, 12.505], [7.838, 5.144, 12.48], [3.907, 10.76, 12.499], [3.914, 5.019, 12.43], [5.91, 0.578, 13.345], [5.893, 3.344, 13.323], [1.932, 3.343, 13.31], [1.912, 0.592, 13.421], [2.039, 9.249, 13.413], [5.817, 6.369, 13.518], [2.025, 6.342, 13.559], [5.771, 9.29, 13.506], [7.833, 7.864, 14.834], [3.914, 2.005, 14.937], [7.829, 2.029, 14.953], [3.911, 7.86, 15.006], [1.956, 10.807, 15.902], [5.869, 10.85, 15.912], [5.877, 4.803, 15.886], [1.947, 4.761, 15.901], [7.844, 6.33, 17.191], [7.848, 0.507, 17.295], [3.898, 6.298, 17.242], [3.9, 0.521, 17.318], [7.828, 9.312, 17.247], [7.814, 3.456, 17.378], [3.917, 9.339, 17.322], [3.932, 3.438, 17.371], [1.944, 7.762, 18.535], [1.948, 2.0, 18.616], [5.88, 7.747, 18.525], [5.878, 1.972, 18.626], [7.83, 10.782, 19.619], [7.831, 4.97, 19.728], [3.914, 10.805, 19.649], [3.914, 4.952, 19.743], [5.871, 6.428, 21.088], [5.885, 0.475, 20.946], [1.952, 6.426, 21.084], [1.938, 0.483, 20.918], [5.868, 9.279, 20.805], [5.879, 3.438, 21.044], [1.955, 9.286, 20.816], [1.944, 3.438, 21.047]]}}], "notes_on_the_results": {"notes": ["the chemical potentials given are in the middle of the range that the two crystals allow; the search could add or remove atoms at those, as if from a reservoir, and the interface energy includes what that gained; had the two crystals been their only source, with pure elements left over, the same cells would give about 1.2 J/m², or less if those elements reacted in turn", "in its cell the two crystals have mixed, so the interface isn't abrupt: the barrier there is that of the mixed layer found, and not of the contact's own crystal and face, and the interface energy includes the heat of that reaction, as far as this thin cell and short search let it go"]}, "run_times": ["structure search with the learned potential PET-MAD, 2 runs (160 to 174 atoms): 736 to 926 s each on 16 vCPUs (AMD EPYC).", "r²SCAN relaxation in our DFT code (174 atoms): 424 s on 16 vCPUs (AMD EPYC).", "r²SCAN single point in our DFT code (174 atoms): 733 s on 16 vCPUs (AMD EPYC)."]}